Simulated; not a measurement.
{"formula": "Y6NiPd", "space_group": "Pmc2_1", "property": "relaxed structure and formation energy", "method": {"name": "r²SCAN", "program": "dft", "known_error": "On alloys and other crystals with few anions or none in our tests, it missed measured formation enthalpies by 0.05 eV per atom and volumes by 1.5% on average. Its competing phases and elements may have used any of our builds. Put on one zero, their energies agreed within 0.13 meV per atom in nine of ten, but about one magnetic run in fifty ended in another state."}, "notes": ["A learned potential took the relaxation's first steps, and DFT finished it. No distortion of lower symmetry was looked for, except any that an order of spins or orbitals brings, so the crystal may be unstable against one.", "The hull is built from a list of measured and predicted phases of these elements, in the same method. Most of those were relaxed by a learned potential and then loosely by DFT, which in a few left the potential's cell as it was.", "In our tests the cohesive energies of 22 transition metals missed by 0.4 eV per atom on average, and a compound carries its elements' errors in proportion.", "The states at the Fermi level are averaged over about 0.1 eV.", "A label such as Y1 counts that element's sites, in the structure's order.", "The formation energy is relative to hcp Y (ferromagnetic in r²SCAN, unlike the real metal; the moments lower that metal by about 40 meV per Y atom), ferromagnetic fcc Ni and fcc Pd (ferromagnetic in r²SCAN, unlike the real metal; the moments lower that metal by about 10 meV per Pd atom).", "Our list of phases has no other structure of this formula, so none was compared."], "caution": "Some of these results are doubtful; see the notes after them.", "structure": {"cell": {"a": 9.878, "b": 6.385, "c": 6.971}, "sites": [["Y", "2a", 0, 0.1044, 0], ["Y", "2b", 0.5, 0.3886, 0.0671], ["Y", "4c", 0.1781, 0.4316, 0.3653], ["Y", "4c", 0.3091, 0.0735, 0.7097], ["Ni", "2a", 0, 0.3041, 0.6539], ["Pd", "2b", 0.5, 0.1865, 0.422]], "relaxed_in": "r²SCAN", "before_relaxation": {"source": "a guess, made by putting other elements into another crystal's structure, and relaxing or resizing it with learned potentials", "space_group": "Pmc2_1", "cell": {"a": 9.724, "b": 6.439, "c": 7.005}, "sites": [["Y", "2a", 0, 0.1042, 0], ["Y", "2b", 0.5, 0.3873, 0.0622], ["Y", "4c", 0.1794, 0.4324, 0.3625], ["Y", "4c", 0.3096, 0.0724, 0.7091], ["Ni", "2a", 0, 0.3009, 0.6511], ["Pd", "2b", 0.5, 0.1928, 0.4192]]}}, "values": {"formation_energy_eV_per_atom": -0.343, "energy_above_hull_meV_per_atom": 0, "cohesive_energy_eV_per_atom": 4.53, "band_gap_eV": 0.0, "states_at_fermi_level_per_eV_per_atom": 0.82, "unenhanced_sommerfeld_coefficient_mJ_per_K2_per_mol_of_atoms": 1.94, "density_g_per_cm3": 5.28, "volume_Å3_per_atom": 27.48, "magnetic_order": "ferromagnetic", "kind_of_order_is_decided_in_this_method": true, "net_moment_μB_per_formula_unit": 1.48, "dimensions_of_bonding": 3, "is_polar": true, "nearest_neighbours_Å": {"Y–Ni": 2.73, "Y–Pd": 2.79}, "neighbours": {"Y1": "2 Ni at 2.73 and 2.82 Å (140° apart) and 10 Y (4 at 3.57, 2 at 3.67 and 4 at 3.73 Å)", "Y2": "2 Pd at 2.79 and 2.90 Å (138° apart) and 10 Y at 3.64 to 3.81 Å", "Y3": "2 Ni at 2.79 and 2.85 Å (99° apart), 10 Y at 3.52 to 3.81 Å and 1 Pd at 3.57 Å", "Y4": "2 Pd at 2.85 and 2.92 Å (94° apart), 1 Ni at 3.41 Å and 10 Y at 3.56 to 3.77 Å", "Ni": "8 Y (6 at 2.73 to 2.85 and 2 at 3.41 Å)", "Pd": "8 Y (6 at 2.79 to 2.92 and 2 at 3.57 Å)"}, "lowest_mixture_of_other_formulas": [{"formula": "Y3Ni", "space_group": "Pnma", "share_of_atoms": 0.5, "formation_energy_eV_per_atom": -0.206, "structure_is_from": "the Materials Project"}, {"formula": "Y3Pd", "space_group": "Pnma", "share_of_atoms": 0.5, "formation_energy_eV_per_atom": -0.481, "structure_is_from": "the Materials Project"}], "energy_above_that_mixture_meV_per_atom": 0}, "notes_on_the_results": {"notes": ["The relaxed crystal is itself among the listed phases, one built by analogy with a form of Y₆CoNi.", "DFT often gives a metal weak moments that the real one lacks, so this one's may not be real."]}, "run_times": {"relaxation_and_ground_state": ["The learned potential PET-OMat, first guess at the structure, which DFT may not use (16 atoms): 9 s on 4 vCPUs (AMD EPYC).", "r²SCAN single point, 2 runs (16 atoms): 35 s (96 k-points, light settings) and 56 s (24 k-points, spin-polarised) on 4 vCPUs (AMD EPYC).", "r²SCAN single point, 12 runs (16 atoms): from 25 s (216 k-points) to 92 s (96 k-points, spin-polarised, light settings) on 16 vCPUs (AMD EPYC), summing to 11 min.", "r²SCAN relaxation, 2 runs (16 atoms, 6 steps): 30 s (90 k-points) and 1.7 min (96 k-points, spin-polarised) on 16 vCPUs (AMD EPYC).", "r²SCAN single point with band energies (16 atoms, 192 k-points, bands at 116 k-points, spin-polarised): 2.5 min on 16 vCPUs (AMD EPYC).", "Together these used 4.2 vCPU-hours."]}}